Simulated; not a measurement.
{"formula": "BaPtZnGe2", "space_group": "I-4m2", "property": "plasma frequency and Fermi velocity", "method": {"name": "r²SCAN", "program": "The DFT code and BoltzTraP2 26.3.1", "known_error": "In our tests on 28 metals, its plasma frequencies missed the measured ones by 13% in the median and were mostly too high, most of all in the magnets Fe and FeSn, at 1.7 and 2.6 times the measured."}, "notes": ["BoltzTraP2 interpolated the bands from 180 irreducible k-points. The sums over the Fermi surface are at 300 K, without spin–orbit coupling. The plasma frequency is Drude's, unscreened. All electrons are taken to have one mean free path λ, which isn't calculated. Correlations that make electrons heavier are left out."], "structure": {"cell": {"a": 4.412, "c": 11.049}, "sites": [["Ba", "2a", 0, 0, 0], ["Pt", "2c", 0, 0.5, 0.25], ["Zn", "2d", 0, 0.5, 0.75], ["Ge", "4e", 0, 0, 0.3675]], "relaxed_in": "r²SCAN", "starting_structure": "a calculated one from the Alexandria database"}, "values": {"plasma_frequency_eV": 4.53, "rms_fermi_velocity_1e5_m_per_s": 6.69, "resistivity_times_mean_free_path_1e-16_ohm_m2": 16.6, "lowest_plasma_frequency_eV": 4.1, "highest_plasma_frequency_eV": 4.73, "resistivity_times_mean_free_path_along_best_axis_1e-16_ohm_m2": 15.0, "resistivity_times_mean_free_path_along_worst_axis_1e-16_ohm_m2": 21.1}, "ground_state": {"method": "r²SCAN", "program": "dft", "energy_above_hull_meV_per_atom": 81, "magnetic_order": "none"}, "notes_on_the_results": {"notes": ["The plasma frequency is 4.73 eV in the ab plane and 4.10 along c, with a root mean square of 4.53. On their own k-mesh, these sums have 0.38 states per eV and atom at the Fermi level.", "The resistivity times λ is 15.0 × 10⁻¹⁶ Ω m² in the ab plane and 21.1 along c, with a harmonic mean of 16.6."]}, "run_times": {"this_property": ["r²SCAN single point with band energies, 3 runs (5 atoms, 400 k-points): from 19 s (bands at 89 k-points) to 37 s (bands at 320 k-points) on 4 vCPUs (AMD EPYC), summing to 79 s.", "BoltzTraP2, band interpolation and Boltzmann transport, 2 runs (5 atoms, 3 bands): 6 s (180 irreducible k-points) and 7 s (89 irreducible k-points) on 4 vCPUs (AMD EPYC).", "Together these used 6.1 vCPU-minutes."]}}